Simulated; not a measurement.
{"formula": "NaLi2PdF8", "space_group": "P2/m", "property": "magnetic ground state among collinear orders", "method": {"name": "r²SCAN", "program": "dft", "known_error": "On insulators without a U in our tests, it told rightly whether a magnet has a net moment or is an antiferromagnet in 124 of 135, missed measured ordered moments by 0.4 μB on average, and gave an order to 9 of 22 that really have none. Its competing phases and elements may have used any of our builds. Put on one zero, their energies agreed within 0.13 meV per atom in nine of ten, but about one magnetic run in fifty ended in another state."}, "notes": ["The moments are spins alone, and a site's is that within a sphere whose radius is about 0.4 of its atom's shortest bond.", "A label such as F1 counts that element's sites, in the structure's order.", "Where the moments lie on non-metals, the gap in r²SCAN can be far narrower than a hybrid functional's."], "caution": "Some of these results are doubtful; see the notes after them.", "structure": {"cell": {"a": 4.561, "b": 6.55, "c": 4.68, "beta": 90.46}, "sites": [["Na", "1a", 0, 0, 0], ["Li", "2l", 0.5, 0.2707, 0.5], ["Pd", "1b", 0, 0.5, 0], ["F", "2m", 0.3239, 0, 0.3841], ["F", "2n", 0.2739, 0.5, 0.3129], ["F", "4o", 0.2158, 0.2839, 0.8223]], "relaxed_in": "r²SCAN", "starting_structure": "a calculated one from the Alexandria database"}, "values": {"magnetic_order": "ferromagnetic", "kind_of_order_is_decided_in_this_method": false, "net_moment_μB_per_formula_unit": 1.0, "magnetisation_T": 0.083, "site_moments_μB": {"F1": 0.48}}, "ground_state": {"method": "r²SCAN", "program": "dft", "energy_above_hull_meV_per_atom": 43}, "notes_on_the_results": {"notes": ["The lowest orders that were compared lie within 1 meV per magnetic atom of each other, so in this method the crystal would order only below about 10 K, if at all, unless other pairs of spins couple more strongly.", "The magnetic order is undecided, since the lowest states are too close to rank with confidence. One of them has opposed spins and no net moment, and the values are for another.", "This is the lowest state found from 17 collinear starts. With the full k-points, and relaxed only where that promised a gain, the best other state, in which the share of F1–F1 pairs that are opposed is none at 3.16 Å, all at 3.95 Å and half at 6.56 Å, lies within 0.1 meV per magnetic atom of it. The atoms that count as magnetic here are 1/4 of the F."]}}